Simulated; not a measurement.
{"subject": "a clean grain boundary", "material": "Mo (bcc)", "boundary": "Σ19 (116)[1-10] symmetric tilt boundary", "method": "Plane-wave PAW DFT in our DFT code, at 0 K, without vibrations or spin–orbit coupling. The cell is a periodic bicrystal of 54 atoms, with two equivalent boundaries about 14 Å apart. r²SCAN relaxed its atoms (to 0.01 eV/Å, from a shaken start in place of the program's test for saddles) and its third vector, with the other two held at r²SCAN's bulk lattice. The boundary's energy is the bicrystal's excess over the perfect crystal, on the same k-points in the plane. The work of separation is the energy to part one boundary into two faces in the same repeat, so it has no plastic work and no larger reconstruction. The faces are as the cut leaves them, and may keep part of the boundary. r²SCAN relaxed the faces on a coarser mesh, and their energy is on the bicrystal's. The values in PBEsol and RPBE are single points on r²SCAN's structures, scaled evenly to each method's own bulk volume. The bicrystal's mesh has 120 k-points, a Gaussian smearing of 0.15 eV is extrapolated to none, and the smooth cutoff's middle is 450 eV in r²SCAN, 450 eV in PBEsol and 450 eV in RPBE. The search for lower electronic states was on for these energies.", "search": "Potentials only proposed the structures. 2,052 trials, many with annealing, varied the grains' slide and the boundary's number of atoms, in repeats of up to 3 coincidence cells. Most ran on the learned potential NEP89, and the learned potential PET-MAD ranked the best. The first two searches, which were independent, ended on the same energy. r²SCAN relaxed 5 candidates, and this is the lowest that ended soundly, or the simplest within 0.003 J/m² plus 0.7% of it. The cut is the weakest that the potential found among 31 flat and wavy ones.", "lab_check": "This sort missed its lab check, of clean boundaries in metals. The median of three of our higher-energy boundaries stood for a polycrystal. The energies were measured hot, and ours are at 0 K. Works of separation are unchecked.", "our_tests": "These are of samples from all our crystals. Of 62 boundaries searched again, about three times as long and from other seeds, 4 fell by 3 to 5% in energy and no other by over 1%. In 30, grains 1.7 times as thick changed the energy by 1.3% on average (at most 6.5%), and the excess volume by 0.03 Å (10% of its mean). Relaxing 13 again, with no symmetry and the program's own tolerances and test for saddles, left 12 within 0.5%, while one grain of the other transformed. On six, VASP's r²SCAN was within 3% of our DFT code's in the work of separation, and in the energy within 4%, or 0.003 J/m² for a twin of 0.02.", "geometry": {"relation": "The upper grain is the lower one turned by 180° about the boundary's normal.", "disorientation_deg": 26.5, "lower_grain's_directions": {"x": "[1-10]", "y": "[33-1]"}, "r²SCAN_lattice_constants_A": [3.151, 3.151, 3.151], "in_series": ["symmetric tilt about [1-10], at 26.5° (the tilt angle, which is 0° on (001))"]}, "boundary_energy_J_m2": {"r²SCAN": 2.155, "PBEsol": 2.12, "RPBE": 1.921}, "work_of_separation_J_m2": {"r²SCAN": 4.65, "PBEsol": 4.93, "RPBE": 4.0}, "agreement": "The methods agree on the sign of the boundary's energy, and span 11% of r²SCAN's value. The methods agree on the sign of the work of separation, and span 20% of r²SCAN's value.", "r²SCAN_form": {"about": "A bond joins atoms within 3.8 Å. An atom is disturbed if its nearest shells, of twelve or more atoms, lie, as a root mean square, over a tenth of the shortest bond from their places in either grain. A hole's radius is the distance from its middle to the nearest nucleus. Counts are for one boundary.", "excess_volume_A3_per_A2": 0.3, "repeat_in_coincidence_cells": 1, "repeat's_area_A2": 30.6, "the_boundary's_plane_is": "no mirror or glide plane", "disturbed_atoms_per_nm2": 32.7, "net_bonds_missing_per_nm2": 13.1, "bonds_cut_in_separation_per_nm2": 52.3, "shortest_distances_A": {"bicrystal": {"Mo–Mo": 2.55}, "bulk": {"Mo–Mo": 2.73}}, "roomiest_hole's_radius_A": {"bicrystal": 2.23, "bulk": 1.76}}, "r²SCAN_sites": {"about": "The 12 most disturbed of the boundary's unlike sites, and then the bulk's.", "columns": ["element", "height_over_the_boundary_A", "in_each_repeat", "bonds", "shortest_bond_A", "mean_bond_A", "voronoi_volume_A3", "bader_charge_e"], "rows": [["Mo", 0.49, 1, 11, 2.55, 2.75, 14.7, -0.22], ["Mo", -0.89, 1, 13, 2.59, 2.94, 15.7, -0.15], ["Mo", 1.03, 1, 15, 2.62, 3.15, 19.6, 0.13], ["Mo", 0.5, 1, 14, 2.73, 2.96, 16.9, 0.0], ["Mo", -1.6, 1, 13, 2.62, 3.0, 18.3, 0.06], ["Mo", 1.87, 1, 13, 2.62, 2.88, 15.7, -0.01], ["Mo", -1.06, 1, 14, 2.56, 2.95, 16.5, 0.01], ["Mo", 2.64, 1, 13, 2.62, 2.9, 16.3, -0.03], ["Mo", -2.27, 1, 13, 2.64, 2.89, 16.2, 0.06], ["Mo", -3.15, 1, 13, 2.64, 2.89, 15.9, -0.04], ["Mo", 2.2, 1, 14, 2.55, 2.92, 15.7, 0.02], ["Mo", 3.32, 1, 14, 2.66, 2.9, 15.5, 0.04], ["Mo", "bulk", null, 14, 2.73, 2.91, 15.6, 0.0]]}, "r²SCAN_other_forms": [{"repeat_in_coincidence_cells": 1, "boundary_energy_J_m2": 2.21, "excess_volume_A3_per_A2": 0.12}, {"repeat_in_coincidence_cells": 2, "boundary_energy_J_m2": 2.227, "excess_volume_A3_per_A2": 0.23}], "r²SCAN_structure": {"about": "The relaxed bicrystal, in Cartesian Å. One boundary lies at z = 14.10, and the other at about 0.", "cell": [[4.456, 0.0, 0.0], [0.0, 6.867, 0.0], [0.0, 0.0, 28.196]], "atoms": ["Mo 1.11 2.81 0.49", "Mo 3.34 4.98 0.50", "Mo 1.11 0.24 1.03", "Mo 3.34 2.45 1.87", "Mo 1.11 4.70 2.20", "Mo 3.34 6.81 2.64", "Mo 1.11 2.08 3.32", "Mo 3.34 4.30 3.73", "Mo 1.11 6.45 4.23", "Mo 3.34 1.74 4.81", "Mo 1.11 3.92 5.28", "Mo 3.34 6.10 5.76", "Mo 1.11 1.38 6.31", "Mo 3.34 3.56 6.81", "Mo 1.11 5.73 7.31", "Mo 3.34 1.02 7.86", "Mo 1.11 3.19 8.35", "Mo 3.34 5.37 8.84", "Mo 1.11 0.67 9.38", "Mo 3.34 2.83 9.90", "Mo 1.11 5.03 10.33", "Mo 3.34 0.31 10.95", "Mo 1.11 2.44 11.43", "Mo 3.34 4.68 11.83", "Mo 1.11 6.84 12.49", "Mo 3.34 2.02 13.03", "Mo 1.11 4.32 13.21", "Mo 3.34 4.06 14.59", "Mo 1.11 1.88 14.60", "Mo 3.34 6.62 15.13", "Mo 1.11 4.42 15.97", "Mo 3.34 2.17 16.30", "Mo 1.11 0.06 16.74", "Mo 3.34 4.79 17.42", "Mo 1.11 2.57 17.83", "Mo 3.34 0.42 18.32", "Mo 1.11 5.13 18.90", "Mo 3.34 2.94 19.38", "Mo 1.11 0.77 19.86", "Mo 3.34 5.48 20.41", "Mo 1.11 3.31 20.91", "Mo 3.34 1.14 21.40", "Mo 1.11 5.85 21.96", "Mo 3.34 3.67 22.45", "Mo 1.11 1.50 22.94", "Mo 3.34 6.20 23.47", "Mo 1.11 4.04 24.00", "Mo 3.34 1.83 24.43", "Mo 1.11 6.56 25.05", "Mo 3.34 4.43 25.52", "Mo 1.11 2.19 25.93", "Mo 3.34 0.03 26.59", "Mo 1.11 4.84 27.13", "Mo 3.34 2.54 27.31"]}, "run_times": ["search for the boundary's low forms, on the learned potential NEP89 (in LAMMPS) and the learned potential PET-MAD, 2 runs: 428 to 456 s each on 16 vCPUs (AMD EPYC).", "r²SCAN relaxation of the bulk, in our DFT code (1 atoms): 12 s on 16 vCPUs (AMD EPYC).", "r²SCAN relaxation of one form of the boundary, with single points of it and of the perfect crystal, in our DFT code, 5 runs (50 to 100 atoms): 105 to 308 s each on 16 vCPUs (AMD EPYC).", "search for the boundary's lowest vacancy and self-interstitial, on the search's potentials, 2 runs (100 to 108 atoms): 52 to 63 s each on 16 vCPUs (AMD EPYC, Intel Xeon).", "r²SCAN relaxation of the boundary's supercell, in our DFT code, 6 runs (100 to 110 atoms): 24 to 119 s each on 16 vCPUs (AMD EPYC).", "search for the weakest cut, on the learned potential PET-MAD, 2 runs (50 to 54 atoms): 48 to 63 s each on 16 vCPUs (AMD EPYC).", "r²SCAN relaxation and single point of the cleaved cell, in our DFT code, 2 runs (50 to 54 atoms): 337 to 480 s each on 16 vCPUs (AMD EPYC).", "r²SCAN single points of the bicrystal and the perfect crystal, in our DFT code, 2 runs (50 to 54 atoms): 319 to 466 s each on 16 vCPUs (AMD EPYC).", "PBEsol relaxation of the bulk, in our DFT code (1 atoms): 13 s on 16 vCPUs (AMD EPYC).", "PBEsol single points of the bicrystal and the perfect crystal, in our DFT code (54 atoms): 352 s on 16 vCPUs (AMD EPYC).", "PBEsol single point of the cleaved cell, in our DFT code (54 atoms): 177 s on 16 vCPUs (AMD EPYC).", "RPBE relaxation of the bulk, in our DFT code (1 atoms): 13 s on 16 vCPUs (AMD EPYC).", "RPBE single points of the bicrystal and the perfect crystal, in our DFT code (54 atoms): 342 s on 16 vCPUs (AMD EPYC).", "RPBE single point of the cleaved cell, in our DFT code (54 atoms): 232 s on 16 vCPUs (AMD EPYC).", "r²SCAN single points of the bicrystal and the perfect crystal, in our DFT code, in which at least one calculation stopped for want of memory: 849 s on 16 vCPUs (AMD EPYC).", "r²SCAN single points of the bicrystal and the perfect crystal, in our DFT code (98 atoms): 640 s on 32 vCPUs (AMD EPYC)."]}